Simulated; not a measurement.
{"formula": "TiCoBeGa", "space_group": "F-43m", "property": "orbital make-up of the electronic states", "method": {"name": "r²SCAN, with Löwdin's projections of the states", "program": "our DFT code", "known_error": "In our tests on 61 crystals, our DFT code and VASP agreed within 0.05 eV on a centre and 1 point on a share nine times in ten, but another choice of orbitals often changes a share by 10 to 60% of itself, and typically moves a centre by 0.1 eV, or by 0.3 for an early metal's d and 0.7 for a metal's p."}, "notes": ["Our DFT code projects the states on free atoms' orbitals, made orthogonal by Löwdin's method, and our own script averages over energy, so counts and shares are approximate.", "A shell's centre is the mean energy of the middle 80% of its filled states, over all its element's atoms, and its marks are the means around their 10% and 90% points. Its count includes its share of the bonds, so a formally empty shell has one too.", "Energies are from the valence-band top, and states are counted down to −12 eV, or −17 for Ti 3d, Ga 4s and Ga 4p. A shell may have gaps between its marks, so its centre is a mean and needn't be a level. Weight in a distant band can pull a mark far out, and the centre too.", "The shares of the highest filled and the lowest empty state are means over any states that are degenerate with them. Those within 0.3 eV can differ, since a flatter band nearby can outweigh that state.", "The rest of the states lies in shells that aren't named, such as most elements' outer s, or in no orbital, as between the atoms. Most metals' empty p shells aren't projected on, so their neighbours' counts and shares take in part of that weight.", "The remaining notes are on the crystal's structure and ground state.", "r²SCAN puts the magnetic metals Cr, Fe and Co too low in energy beside many of their compounds, so one that has been made can seem unstable, most of all where that element is among its competing phases.", "In an intermetallic compound, boride, carbide or silicide of a transition metal, the gap in r²SCAN can be too wide as well as too narrow."], "values": {"filled_shells": {"Ti 3d": {"electrons_per_atom": 3.0, "centre_eV": -1.89, "lower_mark_eV": -4.9, "upper_mark_eV": -0.4}, "Co 3d": {"electrons_per_atom": 7.9, "centre_eV": -1.7, "lower_mark_eV": -3.4, "upper_mark_eV": -0.7}, "Ga 4s": {"electrons_per_atom": 0.9, "centre_eV": -7.85, "lower_mark_eV": -9.5, "upper_mark_eV": -4.4}, "Ga 4p": {"electrons_per_atom": 2.4, "centre_eV": -3.64, "lower_mark_eV": -6.3, "upper_mark_eV": -0.7}}, "shares_within_0.3_eV_of_the_valence_band_top_percent": {"Co 3d": 40, "Ti 3d": 40, "Ga 4p": 14, "the rest": 7}, "shares_within_0.3_eV_of_the_conduction_band_bottom_percent": {"Co 3d": 60, "Ti 3d": 23, "Ga 4p": 3, "the rest": 13}, "shares_of_the_highest_filled_state_percent": {"Co 3d": 52, "Ti 3d": 30, "Ga 4p": 13, "the rest": 4}, "shares_of_the_lowest_empty_state_percent": {"Co 3d": 71, "Ti 3d": 18, "Ga 4p": 2, "the rest": 10}}, "structure": {"cell": {"a": 5.725}, "sites": [["Ti", "4a", 0, 0, 0], ["Co", "4c", 0.25, 0.25, 0.25], ["Be", "4d", 0.75, 0.75, 0.75], ["Ga", "4b", 0.5, 0.5, 0.5]], "relaxed_in": "r²SCAN", "starting_structure": "a calculated one from the Open Quantum Materials Database"}, "ground_state": {"method": "r²SCAN", "program": "our DFT code", "energy_above_hull_meV_per_atom": 82, "magnetic_order": "none"}, "run_times": {"this_property": ["Our DFT code, r²SCAN single point with density of states (4 atoms, 9×9×9 k-mesh, 17×17×17 k-mesh for the density of states): 20 s on 4 vCPUs (Intel Xeon)."]}}